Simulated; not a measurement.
{"formula": "SiAs4Se8", "space_group": "F-43m", "property": "quasiparticle band gap", "method": {"name": "G₀W₀ from r²SCAN, without phonons or spin–orbit coupling, but for the values that name the coupling", "program": "dft", "known_error": "In our tests on 44 semiconductors without heavy atoms, none an oxide, G₀W₀ from r²SCAN missed the measured band gap by 0.15 eV on average, and was more often too wide."}, "notes": ["Those differ slightly, which adds to the error of any difference between the runs, and can by itself fail a check.", "For the gap with spin–orbit coupling, each band edge is moved as the coupling moves it in r²SCAN.", "The DFT code gives the quasiparticle levels, and our own scripts extrapolate them in plane waves and k-points and interpolate them onto a denser mesh of k-points."], "structure": {"cell": {"a": 10.911}, "sites": [["Si", "4a", 0, 0, 0], ["As", "16e", 0.3853, 0.3853, 0.3853], ["Se", "16e", 0.1207, 0.1207, 0.1207], ["Se", "16e", 0.6193, 0.6193, 0.6193]], "relaxed_in": "r²SCAN+rVV10", "starting_structure": "a calculated one from the Open Quantum Materials Database"}, "values": {"band_gap_eV": 1.1, "gap_type": "indirect", "valence_top_at": "X", "conduction_bottom_at": "L", "least_direct_gap_eV": 1.73, "least_direct_gap_at": "L", "numerical_error_eV": 0.11, "quasiparticle_weight_at_valence_top": 0.75, "quasiparticle_weight_at_conduction_bottom": 0.77, "gap_between_the_same_states_in_r²SCAN_eV": 0.7, "gap_between_the_same_states_with_bare_exchange_eV": 5.4, "band_gap_with_spin_orbit_eV": 1.06, "least_direct_gap_with_spin_orbit_eV": 1.68}, "ground_state": {"method": "r²SCAN+rVV10", "program": "dft", "energy_above_hull_meV_per_atom": 49, "band_gap_eV": 0.7, "magnetic_order": "none"}, "notes_on_the_results": {"notes": ["G₀W₀ starts from r²SCAN without rVV10, whose gap on this structure is 0.70 eV.", "On 27 k-points, with the screening and the empty bands cut off at 100 eV, G₀W₀'s gap is an unconverged 1.05 eV. Extrapolating the mesh, from 16 and 27 points, changes that by +0.03 eV. Extrapolating the basis, by runs with harder PAW files and cutoffs of up to 260 eV on a coarser mesh, and by a remainder that is fitted to higher cutoffs in small cells, changes it by +0.02 eV. An edge lies between the mesh's points, where the correction is interpolated. The numerical error is about ±0.11 eV, mostly from carrying the basis's effect from the coarser mesh to the edge states."]}, "run_times": {"this_property": ["G₀W₀@r²SCAN quasiparticle energies with their ground state, 2 runs (13 atoms, 833 bands, 100 eV screening cutoff): 10 s (1 k-point) and 36 s (16 k-points) on 4 vCPUs (AMD EPYC).", "G₀W₀@r²SCAN quasiparticle energies with their ground state (13 atoms, 3×3×3 k-mesh, 833 bands, 100 eV screening cutoff): 30 s on 16 vCPUs (Intel Xeon).", "G₀W₀@r²SCAN quasiparticle energies with their ground state, 2 runs (13 atoms, 1 k-point): 56 s (889 bands, 105 eV screening cutoff) and 2.0 min (1,659 bands, 165 eV screening cutoff) on 4 vCPUs (AMD EPYC).", "G₀W₀@r²SCAN quasiparticle energies with their ground state (13 atoms, 1 k-point, 3,187 bands, 260 eV screening cutoff): 4.3 min on 16 vCPUs (Intel Xeon).", "r²SCAN+rVV10 single point with band energies (13 atoms, 4×4×4 k-mesh, bands at 4 k-points): 16 s on 4 vCPUs (Intel Xeon Platinum 8488C).", "r²SCAN single point, 2 runs (13 atoms): 17 s (5×5×5 k-mesh) and 18 s (3×3×3 k-mesh) on 4 vCPUs (Intel Xeon Platinum 8259CL).", "r²SCAN single point with band energies, 2 runs (13 atoms, 4×4×4 k-mesh): 17 s (bands at 21 k-points) and 30 s (bands at 34 k-points) on 4 vCPUs.", "r²SCAN+SOC single point with band energies (13 atoms, 4×4×4 k-mesh, with a search for the band edges over many further k-points): 28 s on 16 vCPUs (Intel Xeon).", "Together these used 1.8 vCPU-hours."]}}